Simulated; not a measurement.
{"formula": "Tl2CdZnF6", "space_group": "P4/mmm", "property": "effective masses", "method": {"name": "r²SCAN without spin–orbit coupling or phonons, as the bare bands' conductivity masses, averaged over each edge's carriers at 300 K", "program": "The DFT code and BoltzTraP2 26.3.1", "known_error": "In our tests against HSE06 with spin–orbit coupling, r²SCAN's mean masses were 8% off for the electrons of 12 semiconductors and 13% off for the holes of nine, which were mostly too light."}, "notes": ["A carrier's mass is the harmonic mean over directions.", "The distance to the next band is the least at one k-point, among the states within 0.1 eV of the edge.", "Spin–orbit coupling on its heavy atoms can change the masses markedly.", "Values are capped at 50 mₑ. A heavier mass is only rough, and the interpolation's noise can make it far too light.", "The remaining notes are on the crystal's structure and ground state.", "Without spin–orbit coupling, the gap in r²SCAN of a halide of Tl or Pb is typically about 10% too narrow.", "With spin–orbit coupling a gap in r²SCAN is usually too narrow, so it needn't be nearer the real one than the gap without."], "caution": "Some of these results are doubtful; see the notes after them.", "values": {"electron_mass_mₑ": 0.53, "electron_masses_by_direction_mₑ": {"in the ab plane": 0.72, "along c": 0.35}, "electron_density_of_states_mass_mₑ": 0.57, "effective_density_of_conduction_states_at_300_K_per_cm3": 1.1e+19, "conduction_bottom_at": "Γ", "distance_to_the_next_conduction_band_eV": 1.24, "hole_mass_mₑ": 0.94, "hole_masses_by_direction_mₑ": {"in the ab plane": 0.63, "along c": "over 50"}, "hole_density_of_states_mass_mₑ": 2.2, "effective_density_of_valence_states_at_300_K_per_cm3": 8e+19, "valence_top_at": "A", "distance_to_the_next_valence_band_eV": 0.06}, "structure": {"cell": {"a": 4.3, "c": 8.456}, "sites": [["Tl", "2g", 0, 0, 0.2637], ["Cd", "1c", 0.5, 0.5, 0], ["Zn", "1d", 0.5, 0.5, 0.5], ["F", "2e", 0, 0.5, 0.5], ["F", "2f", 0, 0.5, 0], ["F", "2h", 0.5, 0.5, 0.2702]], "relaxed_in": "r²SCAN", "starting_structure": "a calculated one from the Alexandria database"}, "ground_state": {"method": "r²SCAN", "program": "dft", "energy_above_hull_meV_per_atom": 12, "magnetic_order": "none"}, "notes_on_the_results": {"notes": ["Holes, whose edge lies at A: 0.63 mₑ in the ab plane and 69 along c, with a harmonic mean of 0.94. Their density-of-states mass, with all bands and valleys, is 2.16 mₑ. At the edge's own wavevector, the next band lies 0.64 eV lower. Among the states within 0.1 eV of the edge, that vertical distance falls to about 0.06 eV.", "HSE06 puts the valence top at M, so the holes' masses may differ from these.", "With spin–orbit coupling the valence top is at M, so the holes' masses may differ from these."]}, "run_times": {"this_property": ["r²SCAN single point with band energies, 3 runs (10 atoms, 64 k-points): from 9 s (bands at 1 k-point) to 19 s (bands at 54 k-points) on 4 vCPUs (Intel Xeon), summing to 40 s.", "r²SCAN single point with band energies, 4 runs (10 atoms, 64 k-points): from 7 s (bands at 245 k-points) to 15 s (bands at 320 k-points) on 16 vCPUs, summing to 43 s.", "BoltzTraP2, band interpolation and Boltzmann transport (10 atoms, 4 bands, 552 irreducible k-points): 19 s on 4 vCPUs (AMD EPYC).", "Together these used 15 vCPU-minutes."]}}